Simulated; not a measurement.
{"formula": "AgNbO3", "space_group": "Pbcm", "property": "an insulator's gap by GW with its levels iterated, and r²SCAN's screening held", "method": {"name": "evGW₀, starting from the crystal as relaxed in r²SCAN", "program": "VASP 6.6.1; our DFT code", "as_run": ["evGW₀, by VASP on top of our DFT code's G₀W₀, on the structure that r²SCAN relaxed in our DFT code, without spin–orbit coupling or phonons. The levels in G are iterated, while the orbitals and the screening stay r²SCAN's."], "by_quantity": ["band gap, least direct gap: evGW₀"], "in_general": "The quasiparticle levels are put back into the Green's function until they reproduce themselves, while the orbitals and the screening stay r²SCAN's. That suits s and p semiconductors, and fails where r²SCAN's bands are poor. Spin–orbit coupling and phonons are left out. On nine simple solids it missed measured gaps, with phonons' effect removed, by 0.1 eV on average and 0.4 at worst. Those tests extrapolated the basis, where this calculation takes our DFT code's correction for it, and their errors needn't hold where compact d or f levels form a band edge. Our DFT code calculates the first step and VASP the further cycles. Our own scripts extrapolate the first step in k-points, apply our DFT code's correction for the incomplete basis, add the cycles' change, and interpolate onto denser bands."}, "notes": ["evGW₀, by VASP on top of our DFT code's G₀W₀, on the structure that r²SCAN relaxed in our DFT code, without spin–orbit coupling or phonons. The levels in G are iterated, while the orbitals and the screening stay r²SCAN's."], "caution": "Some of these results are doubtful; see the notes after them.", "values": {"band_gap_by_evGW₀_in_eV": 3.9, "least_direct_gap_by_evGW₀_in_eV": 3.93}, "structure": {"cell": {"a": 5.575, "b": 5.639, "c": 15.579}, "sites": [["Ag", "4c", 0.2414, 0.25, 0], ["Ag", "4d", 0.2377, 0.2201, 0.25], ["Nb", "8e", 0.2565, 0.7182, 0.125], ["O", "4c", 0.8088, 0.25, 0], ["O", "4d", 0.3052, 0.7714, 0.25], ["O", "8e", 0.0415, 0.034, 0.6398], ["O", "8e", 0.461, 0.0413, 0.1102]], "relaxed_in": "r²SCAN", "starting_structure": "a measured one from the Crystallography Open Database"}, "notes_on_the_results": {"notes": ["Band gap by evGW₀: 3.90 eV, indirect, from Γ to the zone-boundary point k = (0.5, 0.5, 0). The least direct gap is 3.93 eV, at Γ. Other k-points, in another valley or along a flat band, lie so near an edge in energy that whether the gap is direct is too close to tell. Taken at face value, the conduction band is 0.03 eV higher at Γ than at the zone-boundary point k = (0.5, 0.5, 0). In r²SCAN the valence-band top lies elsewhere, at a point near k = (0.45, 0.15, 0). Here k is in the reciprocal axes of the conventional cell.", "Between the two edge states r²SCAN gives a gap of 2.23 eV, one step of GW from it gives 3.55 and evGW₀ gives 3.90.", "One step keeps only the share Z of the correction, 0.74 at the top and 0.78 at the bottom.", "Convergence: the first step is our DFT code's, extrapolated in its k-mesh, and with that program's own correction for its incomplete basis, which VASP's cycles lack. What the cycles add to it is VASP's, on 4 k-points with the screening cut off at 100 eV. The numerical error is about ±0.28 eV, its largest part from the first step. That error's share from the basis isn't measured for this crystal, but is taken as 40% of G₀W₀'s correction for it, and at least 0.25 eV, with more for the cycles.", "The compact d levels of Ag converge very slowly with the basis in GW, so where they form a band edge, the gap rests on our DFT code's correction for that basis, and may be off by a few tenths of an eV."], "on_the_method": {"caveats": ["The compact d levels of Ag converge very slowly with the basis in GW, so where they form a band edge, the gap rests on our DFT code's correction for that basis, and may be off by a few tenths of an eV.", "The numerical error is about ±0.28 eV, its largest part from the first step. That error's share from the basis isn't measured for this crystal, but is taken as 40% of G₀W₀'s correction for it, and at least 0.25 eV, with more for the cycles."], "uncertainty_of_the_calculation": {"band gap": "0.28 eV"}}}, "run_times": {"this_calculation": ["Our DFT code, G₀W₀@r²SCAN quasiparticle energies with their ground state (40 atoms, 4 k-points, 1,312 bands, 100 eV screening cutoff): 26 s on 16 vCPUs (AMD EPYC).", "Our DFT code, G₀W₀@r²SCAN quasiparticle energies with their ground state (40 atoms, 16 k-points, 1,312 bands, 100 eV screening cutoff): 2.2 min on 60 vCPUs (AMD EPYC).", "Our DFT code, G₀W₀@r²SCAN quasiparticle energies without the basis correction, with their ground state (40 atoms, 16 k-points, 1,312 bands, 100 eV screening cutoff): 1.8 min on 16 vCPUs (Intel Xeon).", "Our DFT code, G₀W₀@r²SCAN quasiparticle energies with the basis correction, with their ground state (40 atoms, 16 k-points, 929 bands, 100 eV screening cutoff): 2.2 min on 16 vCPUs (Intel Xeon).", "Our DFT code, r²SCAN single point with band energies (40 atoms, 18 k-points, bands at 6 k-points): 29 s on 4 vCPUs (AMD EPYC)."]}}